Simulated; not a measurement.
{"formula": "V2O5", "space_group": "Cmcm", "property": "point defect", "of": {"defect": "interstitial H"}, "method": {"name": "HSE06 supercell at one k-point, with the atoms held where r²SCAN+rVV10 left them after a search in PBEsol, and corrected for its size", "program": "VASP 6.6.1, with our DFT code for the band gap and the permittivities, and pydefect 0.10.1 for the correction"}, "notes": ["Charges from +1 to −1 were calculated, in a supercell of 70 atoms whose images lie 9.7 Å apart. There, at one mean-value k-point, away from Γ, VASP relaxed twelve defect structures with PBEsol, and then, with r²SCAN+rVV10, the best at each charge that the defect held. A relaxation stops, often at its first step in the second functional, once it is predicted to gain under 4 meV more in the first or 8 meV in the second, and that gain is counted. One that runs out of steps may have up to 50 meV left. The size correction (after Kumagai and Oba) uses a static permittivity of 3.4 to 17.3 by axis.", "Only its likeliest places were calculated, so a lower one may have been missed. Only the nearest neighbours are listed, so longer bonds may be left out.", "In such a compound of V, HSE06's gap may be too wide as well as too narrow, and the levels' depths err with it.", "The remaining notes are on the crystal's structure and ground state.", "In our tests on thirteen oxides of pentavalent V, the gap in r²SCAN was from 13% narrower than the measured one to 30% wider, and more often wider."], "caution": "Some of these results are doubtful; see the notes after them.", "structure": {"cell": {"a": 3.529, "b": 9.737, "c": 11.371}, "sites": [["V", "8f", 0, 0.2031, 0.1047], ["O", "4c", 0, 0.2706, 0.25], ["O", "8f", 0, 0.0433, 0.1197], ["O", "8f", 0, 0.2506, 0.5682]], "relaxed_in": "r²SCAN+rVV10", "starting_structure": "a calculated one from the Alexandria database"}, "values": {"host_band_gap_eV": 3.7, "stable_charges": [1, 0], "further_charges_may_be_stable": true, "transition_levels": [{"charges": "+1/0", "above_valence_band_eV": 2.87, "below_conduction_band_eV": 0.83}]}, "ground_state": {"method": "r²SCAN+rVV10", "program": "our DFT code", "energy_above_hull_meV_per_atom": 58, "magnetic_order": "none"}, "notes_on_the_results": {"notes": ["VASP then ran HSE06 on three of the defect's structures and on the perfect cell, with the atoms held. Those are the states that were stable in r²SCAN or might become so, and the hybrid hasn't tested any other charge. The valence-band top is the perfect cell's highest level, moved by r²SCAN's step from its k-point to the true top, and the gap of 3.7 eV is HSE06's by our DFT code.", "As the Fermi level rises through the gap, the defect's charge goes from +1 to 0. (+1/0) lies 2.87 eV above the valence-band top and 0.83 eV below the conduction-band bottom. No negative state was found to be stable in the gap (but no starting structure put a second electron into the first one's distortion).", "Counting from the valence-band top, the study from r²SCAN+rVV10's energies, in the same gap, has (+1/0) at 2.98 eV. That study's energy at a charge of 0 isn't plain r²SCAN's, whose self-interaction tends to spread a carrier. The trapped electron's energy is taken from its orbital, as calculated in the same structure without that carrier.", "At a charge of +1, it has 1 O at 1.04 Å. At a charge of 0, with one unpaired electron and 61% of the atoms' spin on one V, it has 1 O at 1.00 Å.", "At a charge of 0, HSE06 leaves a force of 1.2 eV/Å, net of any in the perfect cell, on an atom, so that state might gain up to some tenths of an eV by relaxing. With self-interaction taken out, the study in r²SCAN traps an electron 0.72 eV from the conduction-band bottom, at a charge of 0. Methods can differ by half an eV or more on such a carrier, even on one structure.", "The remaining notes are on the crystal's structure and ground state.", "The crystal lies 58 meV per atom above another structure of this formula, one from our own calculations in space group P4/n.", "Another structure of this formula, a measured one (COD 2020756) in space group Pmmn, lies 44 meV per atom below the crystal."], "on_the_method": {"known_error": "This sort of defect wasn't checked systematically, but donors' levels deeper than 0.1 eV were 0.3 eV from measured ones on average, and anion vacancies' 0.5 eV."}}, "run_times": {"this_property": ["Our DFT code, r²SCAN single point, 2 runs (14 atoms): 4 s (48 k-points) and 14 s (192 k-points) on 4 vCPUs (AMD EPYC).", "Our DFT code, r²SCAN single point with band energies, 4 runs (14 atoms, 48 k-points): from 6 s (bands at 10 k-points) to 15 s (bands at 77 k-points) on 4 vCPUs (AMD EPYC), summing to 40 s.", "Our DFT code, HSE06 single point with band energies (14 atoms, 54 k-points, bands at 5 k-points): 76 s on 16 vCPUs (AMD EPYC).", "Our DFT code, r²SCAN single point with band energies (14 atoms, 96 k-points, bands at 4 k-points): 9 s on 4 vCPUs (AMD EPYC).", "Our DFT code, r²SCAN DFPT Γ-point phonons, permittivity and Born charges with their ground state (14 atoms, 80 k-points, further k-points of its own for the field's response): 30 s on 16 vCPUs (Intel Xeon).", "pydefect, finite-size charge corrections, 21 runs: 2 to 5 s each on 4 vCPUs (AMD EPYC), summing to 63 s.", "Its runs, timed or not, include those on the perfect crystal, and the semilocal search for the defect's structures."]}}